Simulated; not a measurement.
{"formula": "Ti2Ru3Sb2", "space_group": "R3m", "property": "band gap under pressure", "method": {"name": "r²SCAN, from cells of slightly less and more volume with the shape and atoms relaxed, at 0 K", "program": "dft", "known_error": "In our tests of r²SCAN on nine mostly stiff crystals without moments, the gap's dE/d ln V was on average 1.0 eV from the measured one and its dE/dP 7 meV per GPa, though a soft crystal's error per GPa can be many times that."}, "notes": ["The slopes leave out spin–orbit coupling, which can change them."], "caution": "Some of these results are doubtful; see the notes after them.", "values": {"gap_slope_with_pressure_meV_per_GPa": -2.2, "gap_slope_with_log_volume_eV": 0.42, "least_direct_gap_slope_with_log_volume_eV": -1.24, "hydrostatic_bulk_modulus_GPa": 193}, "structure": {"cell": {"a": 4.375, "c": 21.272}, "sites": [["Ti", "3a", 0, 0, 0], ["Ti", "3a", 0, 0, 0.4925], ["Ru", "3a", 0, 0, 0.1241], ["Ru", "3a", 0, 0, 0.6186], ["Ru", "3a", 0, 0, 0.8724], ["Sb", "3a", 0, 0, 0.2528], ["Sb", "3a", 0, 0, 0.7426]], "relaxed_in": "r²SCAN", "starting_structure": "a calculated one from the Open Quantum Materials Database"}, "ground_state": {"method": "r²SCAN", "program": "dft", "energy_above_hull_meV_per_atom": 0, "band_gap_eV": 0.55, "band_gap_with_spin_orbit_eV": 0.54, "magnetic_order": "none"}, "notes_on_the_results": {"notes": ["With 2% less and more volume (steps of 0.02 in ln V), and the shape and atoms relaxed, the pressure changes by +4.04 and −3.68 GPa, which is a bulk modulus of 193 GPa. Each 1% of volume changes a by 0.32% and c by 0.36%.", "The r²SCAN gap changes by −9 meV when squeezed and by +8 meV when stretched, so dE/d ln V is 0.42 eV and dE/dP is −2.2 meV per GPa.", "The least direct gap changes by +25 meV when squeezed and by −25 meV when stretched, so its dE/d ln V is −1.24 eV and its dE/dP is 6.4 meV per GPa.", "A slope of under 1 eV in the volume is within the method's error, so even its sign is unsure.", "The remaining notes are on the crystal's structure and ground state.", "Without spin–orbit coupling, a narrow gap in r²SCAN of a compound of Sb, Te, Hg or Tl can be too wide as well as too narrow."]}, "run_times": {"this_property": ["r²SCAN relaxation in a fixed cell, 5 runs (7 atoms, 392 k-points): from 21 s (2 steps) to 46 s (6 steps) on 4 vCPUs (AMD EPYC), summing to 2.8 min.", "r²SCAN single point with band energies, 3 runs (7 atoms, 196 k-points, bands at 39 k-points): 13 to 14 s each on 4 vCPUs (AMD EPYC), summing to 40 s.", "Together these used 14 vCPU-minutes."]}}